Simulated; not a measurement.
{"material": "amorphous Ta₆₆Nb₁₈Zr₁₁La₅ oxide", "nominal_atomic_percent": {"La": 1.47, "Nb": 5.3, "O": 70.54, "Ta": 19.44, "Zr": 3.24}, "how_its_cells_were_made": "The learned potential PET-MAD-S 1.6 cooled 6 melts of about 99 atoms (starting temperature 4000 to 4400 K) at 87 to 97 K/ps, with its pressure corrected to DFT's, to 45% of their starting temperature, and then to 300 K in a few ps. VASP, in r²SCAN+rVV10 without spin, then relaxed each glass's atoms and volume at 0 K. Springs kept the hot anions from pairing. So fast a quench leaves more disorder than a real glass has, and the composition may really crystallise or unmix.", "cell": "Number 2 of 6. One cell's values scatter about the glass's.", "atoms_in_the_cell": {"La": 1, "Nb": 6, "O": 70, "Ta": 19, "Zr": 3}, "structure": {"method": "A learned potential's quench, last relaxed in r²SCAN+rVV10 by our DFT code.", "cubic_cell_side_angstrom": 11.176, "positions_angstrom": {"La": [[6.46, 7.37, 1.65]], "Nb": [[6.28, 3.09, 11.06], [3.82, 2.21, 1.71], [7.89, 1.03, 9.06], [1.49, 0.38, 3.59], [2.78, 8.42, 1.86], [6.19, 3.32, 3.65]], "O": [[3.45, 5.4, 6.35], [0.22, 4.05, 3.04], [5.14, 0.78, 1.76], [4.23, 9.52, 1.41], [8.04, 7.46, 10.93], [9.31, 2.9, 1.5], [1.48, 6.87, 2.32], [1.02, 0.73, 8.36], [7.93, 6.96, 5.9], [2.39, 4.85, 3.81], [6.67, 2.2, 5.07], [10.43, 8.25, 5.75], [0.62, 10.85, 5.44], [1.96, 5.88, 11.04], [9.19, 5.09, 10.21], [6.75, 0.98, 10.78], [10.69, 9.99, 10.97], [10.85, 5.25, 1.13], [7.47, 3.07, 9.47], [8.05, 9.71, 6.0], [3.08, 10.7, 4.11], [9.23, 0.77, 4.97], [8.51, 10.49, 9.36], [9.56, 5.88, 4.0], [10.37, 3.17, 5.37], [2.47, 1.07, 1.94], [1.31, 6.02, 8.34], [6.54, 3.02, 1.79], [6.15, 0.65, 8.12], [0.0, 0.61, 2.33], [0.41, 5.59, 5.58], [10.28, 3.31, 8.44], [8.26, 3.55, 3.82], [6.89, 9.54, 0.93], [9.61, 1.48, 10.12], [4.94, 7.51, 5.73], [7.15, 5.78, 8.57], [5.61, 7.38, 10.47], [9.07, 11.04, 1.38], [9.97, 7.95, 1.54], [0.6, 1.94, 0.04], [8.57, 1.48, 7.38], [3.99, 4.72, 9.04], [5.4, 9.98, 6.03], [4.55, 2.46, 11.0], [2.02, 8.76, 6.34], [1.86, 3.38, 6.57], [1.97, 8.46, 0.19], [9.77, 5.84, 7.56], [4.84, 10.27, 9.9], [6.16, 8.69, 8.02], [6.65, 8.4, 3.78], [8.36, 5.64, 1.64], [2.99, 3.97, 1.34], [9.82, 9.69, 3.64], [8.8, 8.13, 8.59], [5.86, 4.88, 0.03], [3.37, 7.39, 9.32], [1.2, 9.61, 2.46], [4.02, 6.8, 1.45], [0.94, 9.04, 8.77], [1.75, 3.38, 9.17], [3.34, 7.86, 3.8], [4.4, 2.72, 3.46], [8.04, 3.92, 6.73], [10.42, 10.2, 7.47], [10.71, 7.47, 10.14], [5.68, 5.12, 3.92], [1.55, 2.04, 4.29], [3.27, 10.65, 7.44]], "Ta": [[1.6, 7.35, 9.78], [6.71, 8.35, 5.58], [1.3, 10.26, 7.25], [9.76, 10.18, 5.44], [2.53, 4.69, 7.89], [5.59, 10.67, 0.46], [9.49, 4.54, 2.68], [10.07, 1.37, 0.84], [1.53, 5.13, 1.89], [7.06, 7.46, 9.23], [8.78, 4.5, 8.41], [8.58, 2.45, 5.61], [9.87, 6.54, 5.78], [5.1, 10.35, 8.01], [0.37, 2.19, 9.34], [9.63, 6.47, 0.21], [0.94, 3.87, 5.01], [10.09, 9.32, 9.25], [10.47, 9.7, 1.82]], "Zr": [[4.14, 5.95, 10.68], [3.94, 6.01, 4.59], [3.64, 9.21, 5.31]]}}, "density": {"method": "The volume that VASP's r²SCAN+rVV10 gave after the learned potential's quench.", "known_error": "It was 4% from the measured density (root mean square) in 45 oxide glasses and dense films.", "g_per_cm3": 6.58}, "thermal_conductivity": {"method": "Calculated by the harmonic theory of Allen and Feldman, in r²SCAN+rVV10 without spin, by our plane-wave PAW DFT code. That relaxed the cell's atoms again at its volume, to 0.003 eV/Å, and found its force constants by perturbation theory, at 500 eV and Γ. They were interpolated to 4×4×4 wavevectors, with the long-ranged forces of the Born charges. A mode's diffusivity sums its couplings to the others by the heat flux, and we gave that sum's delta function a Gaussian's standard deviation of 1.1 meV, which is four spacings of the lower half of the modes. The modes have Bose–Einstein statistics, and the structure is frozen at every temperature. Anharmonicity, the long free paths of sound waves, any electrons' heat and a film's interfaces are left out.", "known_error": "It usually reads low, and it failed its check on films. For about 55 bulk oxide glasses at room temperature, it gave a median 0.8 of the measured value, and 0.65 to 1.1 for eight in ten. About a quarter of those were measured as diffusivities, which we multiplied by our own heat capacities. For 19 oxide and nitride films the median was 0.8 too, but that range was 0.5 to 1.6, and it predicted the changes between one laboratory's films no better than assuming none. In–Zn and In–Ga–Zn oxides read 0.45 to 0.75, and no oxide of Hf or Zr could be checked. Other temperatures are nearly unchecked, and the cold values can be much lower still, as Si₃N₄'s was at 100 K.", "at_300_k_w_per_m_k": 0.722, "along_x_y_and_z_at_300_k_w_per_m_k": [0.722, 0.743, 0.7], "by_temperature_w_per_m_k": {"100 K": 0.371, "150 K": 0.504, "200 K": 0.6, "250 K": 0.67, "300 K": 0.722, "400 K": 0.79, "500 K": 0.829, "600 K": 0.854}}, "dielectric_response": {"method": "Perturbation theory in r²SCAN+rVV10 by our DFT code, on a shifted 2×2×2 mesh, with the ions' part from the harmonic modes at Γ. One soft mode can dominate that part in a cell.", "known_error": "These weren't themselves checked against measurements. In 356 oxide cells both constants were a median 2% above those of a method in VASP, whose static constant erred by about 25% against measured oxides. That one was 1.6 to 1.8 times too high for five of nine films with much La or Zr, and only 0.4 to 0.6 of the four highest measured constants, those of Nb₂O₅, SrTa₂O₆, LaLuO₃ and a bismuth borate.", "electronic_dielectric_constant": 4.41, "static_dielectric_constant": 24.2, "mean_born_charges_e": {"La": 4.49, "Nb": 6.35, "O": -2.57, "Ta": 6.41, "Zr": 5.24}}, "run_times": ["r²SCAN+rVV10 relaxation, perturbation theory with a field and Allen–Feldman sums in our DFT code (99 atoms): 551 s on 16 vCPUs (AMD EPYC)."]}